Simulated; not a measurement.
{"formula": "Sc6Co5Al", "space_group": "Immm", "property": "Bader charges", "method": {"name": "r²SCAN, with Bader's analysis of the density", "program": "our DFT code", "known_error": "In our tests on over 100 crystals, our DFT code's and VASP's mean charges of an element differed by 0.01 e in the median, and by about 0.3 e at most, in perchlorates, where our DFT code's match a calculation with all the electrons."}, "notes": ["Sites are numbered by element in the order of the structure's list, and are given only where an element's atoms differ by 0.05 e or more.", "A Bader charge is not an oxidation state: in a salt it's usually smaller, and in an alloy it also counts how the atoms share the space.", "Our own script averages the atoms' charges, and gives any maximum of the density on a bond between two like atoms of a non-metal or metalloid to those atoms.", "Electrons between the atoms, as in an electride, count as an atom's unless the density has a maximum there.", "The remaining notes are on the crystal's structure and ground state.", "r²SCAN puts the magnetic metals Cr, Fe and Co too low in energy beside many of their compounds, so one that has been made can seem unstable, most of all where that element is among its competing phases.", "r²SCAN can give a metal moments that are too large, or that the real one lacks, and can choose the wrong order."], "structure": {"cell": {"a": 4.519, "b": 6.451, "c": 13.529}, "sites": [["Sc", "4g", 0, 0.2315, 0], ["Sc", "8l", 0, 0.2588, 0.3273], ["Co", "2b", 0, 0.5, 0.5], ["Co", "4i", 0, 0, 0.1668], ["Co", "4j", 0.5, 0, 0.3404], ["Al", "2c", 0.5, 0.5, 0]], "relaxed_in": "r²SCAN", "starting_structure": "a calculated one from the Alexandria database"}, "values": {"mean_charges_e": {"Sc": 1.42, "Co": -1.47, "Al": -1.15}, "charges_of_unlike_sites_e": {"Co1": -1.47, "Co2": -1.54, "Co3": -1.41}, "mean_basin_volumes_Å3": {"Sc": 11.1, "Co": 21.4, "Al": 23.2}}, "ground_state": {"method": "r²SCAN", "program": "our DFT code", "energy_above_hull_meV_per_atom": 26, "magnetic_order": "ferromagnetic"}, "run_times": {"this_property": ["Our DFT code, r²SCAN single point with Bader charges (12 atoms, 576 k-points, spin-polarised): 62 s on 16 vCPUs (AMD EPYC)."]}}